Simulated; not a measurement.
{"formula": "CsAuSiS3", "space_group": "C2/m", "property": "orbital make-up of the electronic states", "method": {"name": "r²SCAN+rVV10, with Löwdin's projections of the states", "program": "our DFT code", "known_error": "In our tests on 61 crystals, our DFT code and VASP agreed within 0.05 eV on a centre and 1 point on a share nine times in ten, but another choice of orbitals often changes a share by 10 to 60% of itself, and typically moves a centre by 0.1 eV, or by 0.3 for an early metal's d and 0.7 for a metal's p."}, "notes": ["Our DFT code projects the states on free atoms' orbitals, made orthogonal by Löwdin's method, and our own script averages over energy, so counts and shares are approximate.", "A shell's centre is the mean energy of the middle 80% of its filled states, over all its element's atoms, and its marks are the means around their 10% and 90% points. Its count includes its share of the bonds, so a formally empty shell has one too.", "Energies are from the valence-band top, and states are counted down to −12 eV, or −17 for Cs 5p, Si 3p and S 3p. A shell may have gaps between its marks, so its centre is a mean and needn't be a level. Weight in a distant band can pull a mark far out, and the centre too.", "The shares of the highest filled and the lowest empty state are means over any states that are degenerate with them. Those within 0.3 eV can differ, since a flatter band nearby can outweigh that state.", "The empty d shell of Cs isn't projected on, so the other atoms' shares take in part of that weight.", "These states are calculated without spin–orbit coupling, which would split Au 5d and Cs 5p.", "The remaining notes are on the crystal's structure and ground state.", "The gap in r²SCAN+rVV10 is typically 20 to 30% too narrow, by our tests."], "caution": "Some of these results are doubtful; see the notes after them.", "structure": {"cell": {"a": 12.875, "b": 7.178, "c": 7.936, "beta": 113.75}, "sites": [["Cs", "4i", 0.1606, 0, 0.7528], ["Au", "4g", 0, 0.258, 0], ["Si", "4i", 0.4382, 0, 0.6144], ["S", "4i", 0.3807, 0, 0.3162], ["S", "8j", 0.1145, 0.248, 0.3096]], "relaxed_in": "r²SCAN+rVV10", "starting_structure": "a calculated one from the Alexandria database"}, "values": {"filled_shells": {"Cs 5p": {"electrons_per_atom": 6.0, "centre_eV": -7.89, "lower_mark_eV": -8.0, "upper_mark_eV": -7.6}, "Au 5d": {"electrons_per_atom": 9.6, "centre_eV": -2.97, "lower_mark_eV": -4.7, "upper_mark_eV": -1.5}, "Si 3p": {"electrons_per_atom": 2.2, "centre_eV": null, "lower_mark_eV": null, "upper_mark_eV": -2.6}, "S 3p": {"electrons_per_atom": 4.7, "centre_eV": -2.74, "lower_mark_eV": -6.0, "upper_mark_eV": -0.7}}, "shares_within_0.3_eV_of_the_valence_band_top_percent": {"S 3p": 82, "Au 5d": 14, "Si 3p": 1, "the rest": 2}, "shares_within_0.3_eV_of_the_conduction_band_bottom_percent": {"Si 3p": 25, "S 3p": 11, "Au 5d": 1, "the rest": 63}, "shares_of_the_highest_filled_state_percent": {"S 3p": 84, "Au 5d": 14, "Si 3p": 1, "the rest": 2}, "shares_of_the_lowest_empty_state_percent": {"Si 3p": 29, "S 3p": 9, "the rest": 61}}, "ground_state": {"method": "r²SCAN+rVV10", "program": "our DFT code", "energy_above_hull_meV_per_atom": 0, "magnetic_order": "none"}, "notes_on_the_results": {"notes": ["Part of Si 3p lies far down, among the s bands, which pull its lower mark down to −13.2 eV, and can pull its centre too, which comes out at −7.06 eV, so neither is given as a value.", "The highest energy at which Cs 5p holds most of the states is −7.77 eV, with no empty range between that and the next filled states.", "The rest of the states lies in shells that aren't named, such as most elements' outer s, or in no orbital, as between the atoms. At the conduction-band bottom it is so large that the named shells are a poor description. Most metals' empty p shells aren't projected on, so their neighbours' counts and shares take in part of that weight."]}, "run_times": {"this_property": ["Our DFT code, r²SCAN+rVV10 single point with density of states (12 atoms, 100 k-points, 800-point k-mesh for the density of states): 48 s on 16 vCPUs (Intel Xeon)."]}}